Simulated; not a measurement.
{"formula": "YbTe", "space_group": "Fm-3m", "property": "the optical frequencies, with the atoms that move in each", "method": {"name": "lattice dynamics at Γ, starting from the crystal as relaxed in PBEsol", "program": "our DFT code", "run_in": "PBEsol", "as_run": ["Our DFT code calculated the vibrations at Γ by perturbation theory in PBEsol, for the relaxed crystal."], "in_general": "The harmonic frequencies at the zone centre of the primitive cell are calculated in the ground state's own method and magnetic order, for a metal or an insulator. They leave out the longitudinal shift, anharmonicity and the rest of the zone, so they can't show that a crystal is stable. Against 15 or more crystals' measurements, r²SCAN's and HSE06's highest frequency was typically 2 or 3% off, more if soft. Our DFT code gives the force constants, or VASP the forces on displaced atoms, from which our own scripts take them. The scripts impose the crystal's symmetry and the acoustic sum rule, and find the modes."}, "notes": ["Our DFT code calculated the vibrations at Γ by perturbation theory in PBEsol, for the relaxed crystal."], "structure": {"cell": {"a": 6.159}, "sites": [["Yb", "4a", 0, 0, 0], ["Te", "4b", 0.5, 0.5, 0.5]], "relaxed_in": "PBEsol", "starting_structure": "a measured one from the Crystallography Open Database"}, "values": {"lowest_optical_vibration_at_Γ_in_cm⁻¹": 125, "highest_vibration_at_Γ_without_the_longitudinal_shift_in_cm⁻¹": 125}, "notes_on_the_results": {"notes": ["Optical vibrations at Γ in cm⁻¹: 125 (×3). Its kinetic energy is 58% Te and 42% Yb.", "Each element's frequency in cm⁻¹, if one of its atoms moved in every primitive cell, all in step, with the other atoms held, as a root mean square over sites and directions: Yb 82 and Te 95. The root mean square of all the frequencies at Γ, with the three acoustic ones as zero, is 89 cm⁻¹."]}, "run_times": {"this_calculation": ["Our DFT code, PBEsol DFPT Γ-point phonons with their ground state (2 atoms, 15×15×15 k-mesh): 69 s on 4 vCPUs (Intel Xeon)."]}}